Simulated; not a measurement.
{"formula": "CuMnTe2", "space_group": "P-4m2", "property": "optical response and colour of a metal", "method": {"name": "r²SCAN+rVV10", "program": "dft", "known_error": "In our tests on 21 metals, its reflectance near 633 nm missed the measured one by 4 percentage points in the median, but by 19 to 28 in copper, TiN and AuAl₂, and in an earlier test by 38 in VN."}, "notes": ["The spectrum is that of independent particles, without local fields or spin–orbit coupling. The free electrons' damping isn't calculated, but taken as 0.1 eV. The transitions between bands are smeared by 0.1 eV, and their lifetimes, which would smooth peaks and dips, are left out.", "A reflectance is a flat surface's at normal incidence, and the colour is that of its mirror reflection in daylight. They and ε are means over polarisations. The film is free-standing and has that mean ε, and the sunlight is AM1.5G. The sphere is far smaller than the wavelength, and a value for a range is a mean over photon energy. The dip is the lowest clear local minimum from 390 to 750 nm, and its place is only rough.", "The lowest plasmon is taken as the first energy at which ε₁ rises through zero with an ε₂ under 2, or under 5 if that zero is sharp. The strongest peak of energy loss can lie far higher.", "The remaining notes are on the crystal's structure and ground state.", "r²SCAN+rVV10 can give a metal moments that are too large, or that the real one lacks, and can choose the wrong order."], "caution": "The crystal's structure or ground state is in some doubt; see the notes after the results.", "values": {"unscreened_plasma_energy_of_free_electrons_eV": 3.62, "least_unscreened_plasma_energy_over_polarisations_eV": 3.36, "polarisation_of_plasmon_and_onset": "across c", "lowest_plasmon_eV": 1.61, "interband_onset_eV": null, "width_of_clear_window_above_plasmon_eV": 0.28, "reflectance_percent": {"450 nm": 26, "550 nm": 23, "633 nm": 14, "650 nm": 12}, "permittivity_at_633_nm": {"ε1": 4.5, "ε2": 1.3}, "dip_in_reflectance": {"wavelength_nm": 720, "reflectance_percent": 5}, "interband_ε2": {"0.5 eV": 11, "0.75 eV": 13, "1 eV": 3.9, "1.25 eV": 2.0, "1.5 eV": 1.1, "2 eV": 1.3, "3 eV": 4.9, "5 eV": 10}, "colour_CIELAB": {"L*": 54, "a*": -12, "b*": -7, "C*": 14}, "sunlight_absorbed_by_an_opaque_piece_percent": 60, "daylight_through_a_10_nm_film_percent": 68, "width_of_hyperbolic_range_eV": 0.0, "absorption_of_a_small_sphere_in_water_um2_per_um3": {"400 to 700 nm": 11, "700 to 1350 nm": 24}, "mean_interband_ε2_from_800_to_2500_nm": 5.9}, "structure": {"cell": {"a": 4.25, "c": 6.037}, "sites": [["Cu", "1a", 0, 0, 0], ["Mn", "1c", 0.5, 0.5, 0.5], ["Te", "2g", 0, 0.5, 0.2333]], "relaxed_in": "r²SCAN+rVV10", "starting_structure": "a calculated one from the Alexandria database"}, "ground_state": {"method": "r²SCAN+rVV10", "program": "dft", "energy_above_hull_meV_per_atom": 71, "magnetic_order": "ferromagnetic"}, "notes_on_the_results": {"notes": ["The free electrons' plasma energy is 3.62 eV (3.7 across c and 3.4 along c). The plasmon is given for light polarised across c, where the crystal conducts best. With the transitions between bands, the lowest plasmon lies at 1.61 eV, where that polarisation's ε₁ rises through zero and ε₂, with the free electrons' part, is 1.3. By axis, the lowest plasmons are: 1.61 eV across c and 1.54 eV along c.", "Up to 8 eV, the mean ε₂ of the transitions between bands has local peaks of 6.1 at 2.6 eV and 12 at 4.8 eV. For light polarised across c, the ε₂ of the transitions between bands is already over 1 at 0.3 eV, the lowest energy that is looked at, so no onset is given. But it falls under 1 higher up. Counting only energies below 5 eV, it stays there longest from 1.58 eV, and that stretch ends at 1.89 eV. It stays under 1 from the plasmon up to 1.89 eV, which is a clear window of 0.28 eV.", "At 633 nm, depending on the polarisation, it reflects 13% across c and 16% along c, a contrast of 3 points.", "Between 0.5 and 5 eV, a small sphere of it in water absorbs with its most prominent peak at 1.36 eV, where its cross-section for each volume is 68 μm² per μm³ and ε is −2.8 + 1.9i for the polarisation that absorbs most. The sphere's plasmon needs ε₁ near −3.5 and a small ε₂.", "From 6.63 eV to 7.29 eV, ε₁ is negative for one polarisation and positive for another, and that is the widest of several such stretches. But to count as hyperbolic it has to be larger in size than ε₂ in both, and no such range is 0.05 eV wide. Within that stretch it comes nearest at 6.89 eV, where ε is 0.55 + 5.6i across c and −0.57 + 6.0i along c.", "r²SCAN+rVV10 puts the filled d bands of Cu too high, so any transitions from them begin too low, in a true metal by some tenths of an eV. These are the figures of the magnetic order that is given, and can change much with that order. The plasma energy and colour can be far off if the moments are false.", "The remaining notes are on the crystal's structure and ground state.", "The Mn ions lie on a symmetry axis and, by a rough count from the net moment, may have their d level partly filled, and no run started from a Jahn–Teller distortion that alternates from ion to ion. So r²SCAN+rVV10 could have missed a gap that needs such a distortion, or an order of the orbitals or charges."]}, "run_times": {"this_property": ["r²SCAN+rVV10 single point with independent-particle optics (4 atoms, 1,936 k-points, 968-point k-mesh for the optics, 72 bands, k·p interpolation between the k-points, spin-polarised): 46 s on 16 vCPUs (AMD EPYC)."]}}